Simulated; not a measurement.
{"film": "amorphous Ga–Zn oxide (Ga:Zn = 5:1)", "defect": "an oxygen vacancy", "method": "Plane-wave PAW DFT in VASP 6.6.1, with the potentials In_d, Ga_d_GW, Zn, O and H, at 450 eV, in a periodic amorphous cell of about 72 metal atoms, made self-consistent at the one k-point (¼, ¼, ¼). Each run begins with a rough one in PBEsol, which in a charged cell gives a BRMIX warning, as it starts from neutral atoms. Every run is a single point at a structure that r²SCAN relaxed in our DFT code, in a cell that a learned potential had quenched. A defect's structure is a minimum from a search about one site. It needn't be the lowest there, nor its charge the stable one. The cell has one defect for about 100 O, and a uniform background cancels any charge. Its O are matched to the perfect film's by the least movement, which also names any vacant site, and a distance from the defect is from the nearest of that site and its H. r²SCAN and LAK are meta-GGAs, and HSE06 is a screened hybrid. A shift is a core electron's binding energy, as XPS sees it, less its element's mean in the perfect cell. An initial-state shift has no hole, and is that of the depth of r²SCAN's 1s level, for the metals too. A shift with the hole comes from the cost in total energy of taking an electron from one atom's O 1s, In 3d, Ga 2p or Zn 2p shell and out of the cell, while the valence electrons relax, without spin, and the atoms and the other core electrons are held. That cost less the 1s level's depth is set against its mean over eight O, or two atoms of that metal, drawn at random from the perfect cell, and the difference is added to the initial-state shift. A defect's cell is aligned with the perfect one on the levels of the half of the atoms that lie furthest from the defect. The atoms described are any hydroxyl's O, the nearest metal to any H on metal and, where electrons are trapped, the nearby metal or pair of metals whose spheres gain most s electrons in r²SCAN. Beside an H, those must also match the metals that hold the electrons in our DFT code. If that leaves no O or no metal, the most changed one is added, which is that within 4 Å whose 1s level the defect moves most, up or down. In, Ga and Zn count as bonded to O within 2.65, 2.35 and 2.5 Å, and to H within 2.45, 2.2 and 2.25, and H to O within 1.3.", "film's_making": "The film is modelled by 8 cubic, periodic and stoichiometric cells of 174 atoms, with no surface and no hydrogen of their own. A learned potential cooled each from a melt, at 10 K/ps from 1,900 to 700 K, at no pressure. r²SCAN relaxed the cells to zero pressure, though a cube keeps a shear stress of about 1 GPa, and aged them: it put a vacancy (neutral, and +2) or a proton at each O, or a hydride beside each metal atom, relaxed, undid that and relaxed again, and kept any form that was over 0.04 eV lower with no O–O or metal–metal bond. A wider search can still find lower ones. A sputtered or ALD film isn't made so, and its structure may differ.", "known_errors": "An initial-state shift can have the wrong sign beside a defect: in our first 450 or so defects, r²SCAN's hole added 0.4 to 1.0 eV at a hydroxyl, and took 0.3 to 1.0 eV from a metal with trapped electrons, 0.2 ± 0.1 from a hydride's metal and 0.1 ± 0.2 from an O beside a vacancy. Beside a charged defect that was alone, with no free carriers, the shifts would be roughly 0.2 eV higher for each positive charge and lower for each negative one, which can be 100% of them, and that isn't added. The few drawn atoms leave the zero of the shifts with a hole unsure by about 0.04 eV, or 8% of a shift of 0.5 eV. In five defects' cells, a cutoff of 600 eV or four k-points moved r²SCAN's shifts by at most 0.01 eV, or 2% of their mean size. Between gases, such shifts were within about 5% of those of PySCF with all electrons, though each metal had only two or three gases. No larger cell was tried, and no second code has repeated a film.", "lab_check": "Against hydroxyls' measured O 1s shifts in eight crystalline hydroxides and oxyhydroxides, r²SCAN's were 14% (0.16 eV) off on average, mostly too small, which passes our bar of 25%. LAK's and HSE06's were 12% off. In amorphous InGaZnO₄, ZnGa₂O₄ and ZnAl₂O₄, seven separations of O 1s from a metal's line, less the same in that metal's own oxide, were 92% (0.23 eV) off in r²SCAN, which misses that bar, though the sources themselves scatter by 0.1 to 0.3 eV. The shifts of metal–metal bonds in GaSe and InSe had the right sign and were 33% too small, but are too few for a test. No shift at a vacancy or a hydride was checked.", "series": "XPS shifts: oxygen vacancies in amorphous Ga–Zn oxide (Ga:Zn = 5:1)", "cell": {"name": "cell 1, site 154", "atoms_with_no_defect": "Ga60 Zn12 O102", "side_Å": 12.77, "film's_density_g/cm³": 5.2}, "charge": "0", "metals_about_the_vacant_site_in_the_perfect_film": "Ga3", "atoms_within_4_Å_of_the_defect_or_described_below,_by_their_numbers_in_this_cell,_xyz_in_Å": "the vacant site: 0.00 0.00 0.00; Ga 53: 0.54 -1.17 -0.75; Ga 50: -0.18 -0.52 1.60; O 105: -1.21 -1.22 -1.76; O 137: -2.70 0.29 0.18; O 130: 2.10 -0.85 -1.73; O 74: 0.28 0.97 2.70; Ga 31: -2.52 -1.42 -0.51; Ga 19: -2.22 1.92 -0.55; O 125: -1.80 -2.35 0.90; O 117: -1.33 2.68 0.84; O 169: 0.59 -3.08 -0.23; O 123: 0.58 -2.03 2.46; O 72: -1.88 -0.52 2.75; Zn 70: 0.19 2.83 1.99; O 96: -1.53 2.12 -2.33; O 75: 2.78 0.22 2.51; O 163: 3.09 -2.15 0.60; Ga 1: 1.73 -3.10 1.47; O 109: 1.16 1.95 -3.12; O 152: 2.97 2.46 0.00", "about_this_form": ["The perfect film here is a lower form of the cell, to which the search for this defect led, though the drawn atoms are the first form's."], "atoms": [{"line": "O 1s of atom 123", "is": "the most changed O within 4 Å", "neighbours_(and_how_many_O_each_metal_has)": "Ga at 1.85 Å (5 O), Ga at 1.90 Å (3 O), Zn at 1.97 Å (5 O)", "from_the_defect_Å": 3.24, "in_the_perfect_film": "Ga at 1.85 Å (4 O), Ga at 1.86 Å (5 O), Zn at 2.01 Å (5 O)", "moved_from_there_Å": 0.1, "initial-state_shift_in_r²SCAN_eV": -0.5, "of_which_the_change_from_the_perfect_film_eV": -0.3, "shift_with_the_hole_eV": {"r²SCAN": -0.64, "LAK": -0.66, "HSE06": -0.69}}, {"line": "Ga 2p of atom 53", "is": "a metal with a share of the trapped electrons", "neighbours": "O at 1.87, 1.98 and 2.02 Å; nearest metal Ga at 2.55 Å", "from_the_defect_Å": 1.49, "in_the_perfect_film": "O at 1.85, 1.91, 1.93, 1.94 and 2.16 Å; nearest metal Ga at 3.00 Å", "moved_from_there_Å": 0.53, "s_electrons_gained_in_r²SCAN": 0.12, "initial-state_shift_in_r²SCAN_eV": 0.19, "of_which_the_change_from_the_perfect_film_eV": -0.09, "shift_with_the_hole_eV": {"r²SCAN": -0.25, "LAK": -0.25, "HSE06": -0.27}}, {"line": "Ga 2p of atom 50", "is": "a metal with a share of the trapped electrons", "neighbours": "O at 1.90, 1.90 and 2.05 Å; nearest metal Ga at 2.55 Å", "from_the_defect_Å": 1.69, "in_the_perfect_film": "O at 1.85, 1.85, 1.87 and 1.93 Å; nearest metal Ga at 2.97 Å", "moved_from_there_Å": 0.23, "s_electrons_gained_in_r²SCAN": 0.1, "initial-state_shift_in_r²SCAN_eV": -0.06, "of_which_the_change_from_the_perfect_film_eV": -0.1, "shift_with_the_hole_eV": {"r²SCAN": -0.52, "LAK": -0.52, "HSE06": -0.56}}], "other_atoms_within_4_Å": {"columns": "the atom (and its neighbours), its distance from the defect in Å, its initial-state shift in r²SCAN, and the change in that from the perfect film, in eV", "rows": ["O 105 (Ga3) 2.46 0.47 -0.12", "O 137 (Ga3) 2.72 0.59 0.27", "O 130 (Ga3) 2.85 -0.46 -0.12", "O 74 (Ga2Zn) 2.88 -0.39 0.19", "Ga 31 (4 O) 2.93 0.12 0.00", "Ga 19 (4 O) 2.99 0.13 -0.12", "O 125 (Ga3) 3.09 0.05 -0.06", "O 117 (GaZn2) 3.11 -0.51 0.03", "O 169 (Ga4) 3.14 0.06 -0.22", "O 72 (Ga3) 3.37 0.34 -0.19", "Zn 70 (4 O, was 5 O) 3.46 0.46 0.49", "O 96 (Ga3) 3.50 0.19 -0.24", "O 75 (Ga3) 3.75 0.04 0.05", "O 163 (Ga3) 3.81 -0.21 -0.03", "Ga 1 (5 O) 3.85 -0.01 -0.07", "O 109 (Ga3) 3.86 -0.31 -0.14", "O 152 (Ga3) 3.86 0.24 0.08"]}, "initial-state_shifts_in_r²SCAN_of_the_cell's_101_O": {"mean_change_from_the_perfect_film_of_the_14_within_4_Å_eV": -0.06, "greatest_eV": {"here": 0.83, "at_the_same_sites_in_the_perfect_film": 0.85}, "number_over_+0.8_eV": {"here": 1, "at_the_same_sites_in_the_perfect_film": 3}}, "mean_seconds_for_one_hole_on_16_vCPUs,_with_the_last_two_starting_from_r²SCAN's_orbitals": {"the start in PBEsol": 282, "r²SCAN": 336, "LAK": 324, "HSE06": 3193}, "run_times": ["r²SCAN ground state, with core levels and field gradients, in VASP, 2 runs (173 to 174 atoms): 597 to 660 s each on 16 vCPUs (AMD EPYC).", "single points with a core hole in r²SCAN, then LAK, then HSE06, in VASP, 3 runs (173 atoms): 3,341 to 5,349 s each on 16 vCPUs (AMD EPYC, Intel Xeon).", "LAK ground state, with core levels and field gradients, in VASP (173 atoms): 648 s on 16 vCPUs (Intel Xeon).", "HSE06 ground state, with core levels and field gradients, in VASP (173 atoms): 3,092 s on 16 vCPUs (Intel Xeon)."]}